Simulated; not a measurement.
{"formula": "NdMoO4Br", "space_group": "P-1", "property": "point defect", "of": {"defect": "N on O's site", "site": ["O", "2i", 0.19, 0.4295, 0.7025]}, "method": {"name": "r²SCAN supercell at one k-point, searched from several starting structures in PBEsol, relaxed in VASP, given its energies by single points in our DFT code, corrected for its size, and set against HSE06's band edges", "program": "VASP 6.6.1 for the supercells' structures, with our DFT code for their energies, our DFT code for the band edges and the permittivity, and pydefect 0.10.1 for the correction", "known_error": "Twenty-four acceptors' levels were 0.26 eV from measured ones on average, and mostly too deep, and localised holes were up to 0.8 eV too deep; formation energies were 0.5 eV off for Schottky and Frenkel pairs, nearly all in halides, and a like calculation of neutral oxygen vacancies was 0.8 eV off. All those tests but the oxygen vacancies' had VASP's energies for the supercells, and not our DFT code's. The cells weren't relaxed again in our DFT code, which would usually change the energies only slightly. A capture's relaxation and emission peak are more sensitive to that."}, "notes": ["Aligned by the mean electrostatic potential, HSE06's valence-band top lies 0.41 eV below r²SCAN's, and its conduction-band bottom 0.33 eV above r²SCAN's, whose gap is 2.32 eV with the supercell's settings. The 4f electrons of Nd are held in the core, so any band edge, level or trapping that they would bring is left out. Unless it is said below, a deep level stays put while those edges move, so its depth changes by that edge's shift.", "The competing phases have Nd only as trivalent, so a real phase with another valence could raise the defect's least cost.", "Br₂, N₂ and O₂ are taken as no richer than at 1000 K and 1 bar, and all else is at 0 K.", "Only the nearest neighbours are listed, so longer bonds may be left out. In such a compound of Mo, HSE06's gap may be too wide as well as too narrow, and the levels' depths err with it. The edges' error also passes into the formation energies of charged states, and of those with a shallow or localised carrier.", "The remaining notes are on the crystal's structure and ground state.", "Nd is calculated as trivalent, with its 4f electrons held in the core, so their moment and levels are left out. Its PAW file is pslibrary's, regenerated with an added f projector that was set by agreement with VASP.", "The gap in r²SCAN is usually too narrow, but the 4f levels that are left out, above all Pr's and Tb's, can really lie inside a wide gap, and make the real one narrower still."], "caution": "Some of these results are doubtful; see the notes after them.", "structure": {"cell": {"a": 6.975, "b": 7.435, "c": 11.295, "alpha": 106.49, "beta": 106.85, "gamma": 92.25}, "sites": [["Nd", "2i", 0.1032, 0.3577, 0.2319], ["Nd", "2i", 0.1428, 0.1256, 0.731], ["Mo", "2i", 0.2343, 0.8191, 0.1341], ["Mo", "2i", 0.2745, 0.5895, 0.6314], ["O", "2i", 0.109, 0.021, 0.1794], ["O", "2i", 0.1246, 0.6628, 0.1994], ["O", "2i", 0.1635, 0.7932, 0.6972], ["O", "2i", 0.1761, 0.7326, 0.9652], ["O", "2i", 0.1815, 0.509, 0.4612], ["O", "2i", 0.19, 0.4295, 0.7025], ["O", "2i", 0.4629, 0.3683, 0.3218], ["O", "2i", 0.4957, 0.8685, 0.2066], ["Br", "2i", 0.2449, 0.0338, 0.4827], ["Br", "2i", 0.3056, 0.288, 0.0196]], "relaxed_in": "r²SCAN", "starting_structure": "a calculated one from the Materials Project"}, "values": {"host_band_gap_eV": 3.06, "stable_charges": [0, -1], "further_charges_may_be_stable": true, "transition_levels": [{"charges": "0/-1", "above_valence_band_eV": 1.11, "below_conduction_band_eV": 1.95, "kind": "hole localised at the defect"}], "formation_energy_with_fermi_level_at_valence_band_top_eV": {"+1": null, "0": 2.77, "-1": 3.89}, "formation_energy_with_fermi_level_in_mid_gap_eV": 2.36, "growth_for_these_energies": {"favours_the_defect": "most", "chemical_potentials_from_elements_at_0_K_eV": {"N": -1.03, "O": -2.56}, "in_equilibrium_with": ["N₂ gas at 1000 K and 1 bar", "solid MoO₂ from the Materials Project", "solid NdOBr from the Materials Project"]}, "unpaired_electrons": {"0": 1, "-1": 0}, "capture_of_a_carrier": {"charge_before": 0, "captures": "electron", "zero_phonon_line_eV": 1.95, "relaxation_energy_eV": 1.01, "mean_phonon_energy_meV": 24, "huang_rhys_factor": 42.8, "classical_barrier_to_nonradiative_capture_eV": 0.22, "emission_peak_if_radiative_eV": 0.94, "emission_width_at_300_K_eV": 0.56}}, "ground_state": {"method": "r²SCAN", "program": "our DFT code", "energy_above_hull_meV_per_atom": 0, "magnetic_order_without_4f_moments": "none"}, "notes_on_the_results": {"notes": ["Charges from +3 to −1 were calculated, in a supercell of 56 atoms whose images lie 10.0 Å apart. There, at one mean-value k-point, away from Γ, VASP relaxed 18 defect structures with PBEsol, and then, with r²SCAN, the best at each charge that the defect held. A relaxation stops, often at its first step in the second functional, once it is predicted to gain under 4 meV more in the first or 8 meV in the second, and that gain is counted. One that runs out of steps may have up to 50 meV left. The size correction (after Kumagai and Oba) uses a static permittivity of 8.5 to 10.4 by axis. Of three sites it is on the one that is lowest at a charge of −1, by 0.24 and 0.32 eV in PBEsol. Its other charges were started only there, and on another site its levels may differ. Of the eight sites that O has, only three were calculated.", "The formation energies and levels are from single points in our DFT code with r²SCAN, at the same k-point, on the structures that VASP relaxed: the perfect cell's and the defect's at charges of +3, +2, +1, 0 and −1, and also as the trapped hole distorts it. The elements' energies are our DFT code's too, as the chemical potentials are. The structures, the spins, the orbitals that decide which states count and the relaxation that follows a capture are VASP's. So are r²SCAN's own gap and band edges above, and the energy by which the perfect crystal traps a carrier, which therefore compares only roughly with the energies here. Our DFT code holds the 4f electrons of Nd in the core too, with an f projector that was set by agreement with VASP.", "At the level (0/−1) the hole is localised on a pair of Br that were 3.57 Å apart. Its energy is taken from the orbital that it empties, in the distorted cell with that orbital filled, since r²SCAN would spread it out, and moves with the valence-band top from r²SCAN to HSE06. It isn't known whether the defect can turn positive, since no starting structure put a second hole into the first one's distortion.", "At a charge of −1, it has 1 Mo at 1.74 Å and 1 Nd at 2.39 Å, where O had 1 Mo at 1.78 Å and 1 Nd at 2.39 Å. At a charge of 0 the defect has the localised hole. It is shared by two Br, which close from 3.57 to 3.06 Å and hold 43% of its orbital each.", "At a charge of 0 the defect can capture an electron from the conduction-band bottom, which frees 1.95 eV. The atoms then move, by 7.0 amu^½ Å in mass-weighted distance, and give 1.01 eV to phonons, so the emission peaks at 0.94 eV. Of that relaxation, 0.31 eV is the correction for the cell's size, mostly for the ions' polarisation beyond it. The motion and its forces are only those within the cell. By the forces that set off that motion, the phonons' mean energy is 24 meV, and so the Huang–Rhys factor is 43. That makes the band 0.37 eV wide at half its height in the cold, and 0.56 eV at 300 K. The two states' parabolas cross 0.22 eV up, which is the classical barrier to capture without light. Any error in HSE06's gap passes into these energies. Stiff modes rule the phonons' mean energy, so the Huang–Rhys factor is a lower bound. The electron is taken from its band's edge, though by this method it first traps itself in this crystal, by 0.67 eV, which would lower the zero-phonon line by as much. In our tests in GaN, this method's emission peaks were 0.15 to 0.9 eV too low.", "A state at a charge of +2 isn't counted, since this method can't put a further, loosely held hole on the same footing as the trapped first one.", "By this method a hole also traps itself in the perfect crystal, by 0.77 eV, so no more than the rest of its depth binds it to the defect.", "Another form of this crystal is 2 meV per atom lower, so this one may be unstable to a distortion that this supercell can't hold.", "With two or more holes, this defect may have a lower structure than the search found, since the atoms around it can then bond or move in more ways than were tried. So the values that this is likeliest to change aren't given, and the others are for the structures that were found."]}, "run_times": {"this_property": ["Our DFT code, r²SCAN single point (28 atoms, 24 k-points): 8 s on 16 vCPUs (AMD EPYC).", "Our DFT code, HSE06 single point with band energies (28 atoms, 24 k-points, bands at 3 k-points): 5.3 min on 32 vCPUs (Intel Xeon).", "Our DFT code, r²SCAN single point with band energies (28 atoms, 48 k-points, bands at 4 k-points): 14 s on 16 vCPUs (AMD EPYC).", "Our DFT code, r²SCAN DFPT Γ-point phonons, permittivity and Born charges with their ground state (28 atoms, 36 k-points, 144-point k-mesh for the field's response in a reduced basis): 98 min on 16 vCPUs (AMD EPYC).", "pydefect, finite-size charge corrections, 27 runs: 2 to 3 s each on 4 vCPUs, summing to 60 s.", "Our DFT code, r²SCAN single point, 7 runs (56 atoms, 1 k-point): from 8 s to 45 s (charged cell) on 16 vCPUs (Intel Xeon), summing to 2.2 min.", "Our DFT code, r²SCAN single point with band energies (28 atoms, 48 k-points, bands at 12 k-points): 18 s on 16 vCPUs (Intel Xeon).", "Its runs, timed or not, include those on the perfect crystal, and any on an element, but not those behind its hull of competing phases."]}}